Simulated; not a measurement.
{"formula": "YPtGe2", "space_group": "Immm", "property": "Seebeck coefficient against doping and temperature", "of": {"carriers": "electrons"}, "method": {"name": "Boltzmann equation at a constant relaxation time, on r²SCAN's bands with spin–orbit coupling", "program": "The DFT code and BoltzTraP2 26.3.1", "known_error": "In our tests on six undoped semimetals at 300 K, it had the wrong sign in four, and missed the measured coefficients by 9 to 177 μV/K. In later tests with the DFT code on ScAs and WSi₂, whose bands overlap by over 1 eV, it had the right signs, and missed their small coefficients by up to 7 μV/K. Our only test on a doped crystal whose bands overlap by over 0.1 eV in r²SCAN was Cu₃SbSe₄, which is really a semiconductor, and there it missed measured coefficients by up to 340 μV/K. Our checks add no k-points between the lines that a note describes, so a value can occasionally be off by several times what they show, above all where many bands cross near an edge, as in a supercell."}, "notes": ["Each mass is that of one parabolic band with as many electrons and the same conductivity or Seebeck coefficient. Those are of the electrons alone, and count the undoped crystal's own among them.", "The values without an axis are for grains of all orientations side by side.", "While one sign of carrier conducts, the coefficient depends on how the relaxation time changes with energy, and not on its length. The second set of values has scattering in proportion to the density of states, which in doped crystals missed measurements by more, nearly always falling short, and sometimes had the wrong sign. Among undoped semimetals it had the measured sign in CoSi, NbP, NbAs, TaAs and ScAs, but on r²SCAN's bands not in Fe₂VAl.", "Doping only moves the Fermi level in the static crystal's bands, which is crude at 10²¹ per cm³. Phonon drag and polarons are left out, and whether the crystal can be so doped or so heated isn't calculated."], "caution": "Some of these results are doubtful; see the notes after them.", "structure": {"cell": {"a": 4.323, "b": 8.699, "c": 16.436}, "sites": [["Y", "4g", 0, 0.2381, 0], ["Y", "4i", 0, 0, 0.2008], ["Pt", "8l", 0, 0.2474, 0.3518], ["Ge", "4i", 0, 0, 0.4275], ["Ge", "4j", 0.5, 0, 0.0739], ["Ge", "8l", 0, 0.3496, 0.2014]], "relaxed_in": "r²SCAN", "starting_structure": "a calculated one from the Materials Project"}, "values": {"net_doping_per_cm3": [1e+18, 1e+19, 1e+20, 1e+21], "seebeck_coefficient_microvolt_per_K": {"300 K": [2, 2, 2, 1], "600 K": [5, 5, 4, 2], "900 K": [8, 8, 7, 6]}, "seebeck_coefficient_with_scattering_by_density_of_states_microvolt_per_K": {"300 K": [-3, -3, -4, 5], "600 K": [4, 4, 4, 7], "900 K": [9, 9, 9, 9]}, "seebeck_coefficient_by_axis_microvolt_per_K": {"a": {"300 K": [7, 7, 7, 4], "600 K": [13, 13, 13, 9], "900 K": [18, 18, 18, 15]}, "b": {"300 K": [7, 7, 8, 6], "600 K": [7, 7, 7, 2], "900 K": [6, 6, 6, 0]}, "c": {"300 K": [-8, -8, -8, -4], "600 K": [-10, -10, -10, -7], "900 K": [-8, -8, -8, -6]}}, "conductivity_over_relaxation_time_1e18_per_ohm_m_s": {"300 K": [210, 210, 210, 200], "600 K": [210, 210, 210, 200], "900 K": [210, 210, 210, 200]}, "conductivity_over_relaxation_time_by_axis_1e18_per_ohm_m_s": {"a": {"300 K": [310, 310, 310, 290], "600 K": [320, 320, 310, 300], "900 K": [320, 320, 320, 300]}, "b": {"300 K": [97, 97, 96, 88], "600 K": [96, 96, 96, 92], "900 K": [97, 97, 97, 96]}, "c": {"300 K": [210, 210, 210, 220], "600 K": [210, 210, 210, 220], "900 K": [210, 210, 210, 220]}}, "undoped_seebeck_coefficient_microvolt_per_K": {"300 K": 2, "600 K": 5, "900 K": 8}, "undoped_seebeck_coefficient_with_scattering_by_density_of_states_microvolt_per_K": {"300 K": -3, "600 K": 4, "900 K": 9}, "undoped_seebeck_coefficient_by_axis_microvolt_per_K": {"a": {"300 K": 7, "600 K": 13, "900 K": 18}, "b": {"300 K": 7, "600 K": 7, "900 K": 6}, "c": {"300 K": -8, "600 K": -10, "900 K": -8}}, "undoped_conductivity_over_relaxation_time_1e18_per_ohm_m_s": {"300 K": 210, "600 K": 210, "900 K": 210}, "undoped_conductivity_over_relaxation_time_by_axis_1e18_per_ohm_m_s": {"a": {"300 K": 310, "600 K": 320, "900 K": 320}, "b": {"300 K": 97, "600 K": 96, "900 K": 97}, "c": {"300 K": 210, "600 K": 210, "900 K": 210}}, "undoped_carriers_of_each_sign_per_cm3": {"300 K": 3.2e+21, "600 K": 3.3e+21, "900 K": 3.3e+21}, "fermi_level_above_the_conduction_band_bottom_eV": {"300 K": [0.98, 0.98, 0.98, 1.05], "600 K": [0.98, 0.98, 0.98, 1.05], "900 K": [0.98, 0.98, 0.98, 1.05]}, "conductivity_mass_in_electron_masses": {"300 K": [1.1, 1.1, 1.1, 1.1], "600 K": [1.1, 1.1, 1.1, 1.1], "900 K": [1.1, 1.1, 1.1, 1.1]}, "seebeck_mass_in_electron_masses": {"300 K": [0.69, 0.69, 0.71, 1.0], "600 K": [0.71, 0.71, 0.73, 0.92], "900 K": [0.69, 0.69, 0.71, 0.81]}, "overlap_of_these_bands_eV": 1.62}, "ground_state": {"method": "r²SCAN", "program": "dft", "energy_above_hull_meV_per_atom": 0, "magnetic_order": "none"}, "notes_on_the_results": {"notes": ["The undoped crystal's own electrons and holes change the coefficient by 10 μV/K or more up to 10²¹ per cm³ at 300 K, up to 10²¹ at 600 K and up to 10²¹ at 900 K, and the second set's often at heavier doping and lower temperature too. Those values, of which some even have their sign reversed, hang on the overlap, and on giving electrons and holes the same relaxation time. HSE06 gives these bands no gap.", "The bands have an overlap of 1.62 eV, against an overlap of 1.59 eV without spin–orbit coupling. A narrow gap or an overlap can change much with the method, and these results with it.", "Within 0.3 eV of their bottom, the conduction bands have minima at the zone-boundary point k = (0.5, 0.5, 0) (2 valleys). Here k is in the reciprocal axes of the conventional cell. Valleys with a barrier of under 15 meV between them count as one. Where two bands cross, the interpolation can make the crossing look like a valley.", "The sums count the calculated bands' states within 1.2 eV of the band edges, with BoltzTraP2's limit on the Fermi function's argument (fd._FD_XMAX) set to 60. For the second set, our script finds the mean squared velocity at each energy in bins of 0.005 meV, on up to eight randomly shifted k-meshes.", "BoltzTraP2 interpolated the bands from 2,183 k-points that symmetry leaves distinct, and misses further points in and around the overlap by about 2 meV. The crystal's lattice planes lie up to 8.2 Å apart, so each k-point near a band edge was put on a line of 12 across the zone, at right angles to those planes. As a check, the sums were repeated with lines of half as many, and with a Fourier series that is smoother from one line to the next, and on a coarser mesh of the interpolated bands, each time with other random shifts. That changes the given tables of Seebeck coefficients and conductivities by 4% or less, with a coefficient's size taken as at least 86 μV/K and at most 500.", "If the real crystal has a gap, even HSE06 may leave it too narrow or closed, since the structure was relaxed without one, which can move the bonds that set it.", "The undoped values hang on the overlap, and the coefficient above all on the assumption that electrons and holes have the same relaxation time. At 300 K the two sets disagree even in its sign, so the bands alone don't settle it.", "No doping that was calculated gives the coefficient the carriers' own sign, so they have no power factor."]}, "run_times": {"this_property": ["r²SCAN+SOC single point with band energies, 7 runs (16 atoms, 192 k-points): from 48 s (bands at 30 k-points) to 1.7 min (bands at 128 k-points) on 16 vCPUs (AMD EPYC), summing to 11 min.", "r²SCAN+SOC single point with band energies, 9 runs (16 atoms, 192 k-points): from 2.3 min (bands at 166 k-points) to 8.3 min (bands at 165 k-points) on 16 vCPUs (Intel Xeon), summing to 35 min.", "BoltzTraP2, band interpolation and Boltzmann transport, 4 runs (16 atoms, 19 bands): from 51 s to 1.8 min (both of those: 2,183 irreducible k-points) on 4 vCPUs (AMD EPYC), summing to 5.1 min.", "BoltzTraP2, band interpolation and search for valleys (16 atoms, 19 bands, 701 irreducible k-points): 14 s on 4 vCPUs (AMD EPYC).", "Together these used 13 vCPU-hours."]}}